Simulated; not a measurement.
{"reaction": "Ti(MeCp)(OtBu)3 → Ti(MeCp)(OtBu)2 + OtBu", "what": "Loss of OtBu from tris(tert-butoxo)(methylcyclopentadienyl)titanium as a radical, in the gas", "ligands": {"MeCp": "methylcyclopentadienyl", "OtBu": "tert-butoxo"}, "about": "Each species is calculated as one uncharged molecule in vacuum, in its lowest form found, whatever its form in a real solid, liquid or vapour. Molecules are chosen to fill series, and some have never been made.", "series": ["Loss of OtBu from M(MeCp)(OtBu)3 as a radical, in the gas", "Loss of X from Ti(MeCp)X3 as a radical, in the gas", "Loss of OtBu from Ti(OtBu)3Z as a radical, in the gas"], "method": {"program": "The DFT code, in Gaussian basis sets, with all electrons and scalar relativity (X2C).", "structures": "Shapes, conformers and spins were searched with the learned potential OrbMol-v2. The lowest few of each spin were then relaxed in PBE0-D3(BJ), which also gave the harmonic vibrations. That used x2c-TZVPPall on C and H, and the energies' basis on other atoms.", "energies": "Single points on those structures, each with a search for lower electronic states, in x2c-TZVPPall (quadruple zeta from K on) with added diffuse functions, and with no counterpoise correction. Open shells are unrestricted, and so is a singlet where that lowers it. Each species has the spin that is lowest in ωB97M-V, which is the main method. ωB97M(2) is a double hybrid. Its second-order term can fail badly for a partly filled d shell, above all in the first row.", "thermal_terms": "An ideal gas at 1 bar, of rigid rotors with PBE0-D3(BJ)'s unscaled harmonic vibrations. The entropy of modes under about 100 cm⁻¹ is damped by Grimme's formula. Only one conformer counts, so entropies and free energies of floppy molecules are rough. All the methods share these terms, and the spin–orbit shift.", "charges_and_bond_orders": "Intrinsic charges and spin populations come from the DFT code's own form of intrinsic atomic orbitals, and bond orders are Wiberg–Mayer indices in similar orbitals.", "spin_orbit_coupling": "Only degenerate radicals' first-order lowering is counted, from their PBE0 orbitals, or for a free atom from the DFT code's built-in PBE atom."}, "check_against_measurements": "This reaction counts as unchecked, as the check had too few cases like it. On 30 measured transition metals' bond enthalpies (nearly all to F, Cl or methyl, and none of them to Zr or Hf), ωB97M-V is off by a mean of 18 kJ/mol (4.8%), and passes the marks that were set beforehand.", "check_of_the_search": "Of 139 random reactions that were searched again, with 2.5 times the effort and other random starts, 0 of 263 species and 2 of 32 saddles came out over 4 kJ/mol lower. The largest fall in a barrier was 41 kJ/mol (13%). The reaction enthalpies moved by a mean of 0.1 kJ/mol (0.04%). That leaves out 1 whose repeat hadn't ended.", "products_less_reactants": {"enthalpy_at_298_K_kJ_per_mol": {"ωB97M-V": 347.0, "PBE0-D3(BJ)": 342.6, "r²SCAN-D4": 364.4, "ωB97M(2)": 372.6}, "agreement": "The 4 values agree on its sign. They span 30 kJ/mol, or 9% of ωB97M-V's.", "its_parts_kJ_per_mol": {"ωB97M-V electronic energy": 356.9, "spin–orbit shift": -0.8, "PBE0-D3(BJ) zero-point energy": -10.4, "heating to 298 K": 1.3}, "PBE0-D3(BJ)_entropy_at_298_K_J_per_mol_K": 213, "ωB97M-V_Gibbs_energy_at_1_bar_kJ_per_mol": {"298 K": 284, "500 K": 238, "700 K": 193}, "D3(BJ)_dispersion's_part_of_PBE0's_value_kJ_per_mol": 37.6}, "the_broken_bond_in_PBE0-D3(BJ)": {"ligand": "OtBu", "distances_Å": {"Ti–O": 1.822}, "bond_order": 0.92, "relaxed_force_constant_N_per_m": 289, "ligand's_intrinsic_charge_e": -0.39, "ligand's_Bader_charge_e": -0.59, "electronic_energy_to_part_the_unrelaxed_fragments_kJ_per_mol": 414, "their_relaxation_afterwards_kJ_per_mol": {"the rest": -57, "the ligand": -5}}, "ceilings_on_the_rate": {"method": "A rough ceiling, as no path was searched: the equilibrium constant, times the rate at which the two products would rejoin if every collision of hard spheres 5 Å across did so, and at most kT/h. A barrier to rejoining, a change of spin or the need to line up makes the real rate lower, perhaps by powers of ten. It's the forward rate alone, in the high-pressure limit, so a small molecule at a reactor's pressure can be far slower, and a surface far faster. The rates aren't checked against measurements, and an error of 10 kJ/mol changes one 8-fold at 300 °C. The methods share their entropies, whose error can be tenfold too, and isn't in the spread.", "200 °C": {"log10_of_the_rate_per_s": {"ωB97M-V": -17.3, "PBE0-D3(BJ)": -16.8, "r²SCAN-D4": -19.2, "ωB97M(2)": -20.1}, "spread_across_methods_in_powers_of_ten": 3.3, "in_ωB97M-V": {"set_by": "the products' parting", "ΔH_kJ_per_mol": 345, "log10_of_the_prefactor_of_exp(−ΔH/RT)_per_s": 20.9}}, "300 °C": {"log10_of_the_rate_per_s": {"ωB97M-V": -10.5, "PBE0-D3(BJ)": -10.1, "r²SCAN-D4": -12.1, "ωB97M(2)": -12.9}, "spread_across_methods_in_powers_of_ten": 2.7, "in_ωB97M-V": {"set_by": "the products' parting", "ΔH_kJ_per_mol": 344, "log10_of_the_prefactor_of_exp(−ΔH/RT)_per_s": 20.8}}, "400 °C": {"log10_of_the_rate_per_s": {"ωB97M-V": -5.8, "PBE0-D3(BJ)": -5.5, "r²SCAN-D4": -7.2, "ωB97M(2)": -7.8}, "spread_across_methods_in_powers_of_ten": 2.3, "in_ωB97M-V": {"set_by": "the products' parting", "ΔH_kJ_per_mol": 343, "log10_of_the_prefactor_of_exp(−ΔH/RT)_per_s": 20.8}}}, "species": [{"species": "Ti(MeCp)(OtBu)3", "name": "tris(tert-butoxo)(methylcyclopentadienyl)titanium", "formula": "C18H34O3Ti", "spin": "singlet", "starts_relaxed": {"by the learned potential": 48, "by DFT, until clearly higher": 2}, "in_PBE0-D3(BJ)": {"bonds_to_the_centre": [{"ligand": "MeCp", "count": 1, "binds": "by 5 of its 5 possible donor atoms", "distances_Å": {"Ti–C": [2.382, 2.386, 2.395, 2.419, 2.452]}, "sum_of_those_bonds'_orders": 1.04, "ligand's_intrinsic_charge_e": -0.36}, {"ligand": "OtBu", "count": 1, "distances_Å": {"Ti–O": 1.822}, "bond_order": 0.92, "relaxed_force_constant_N_per_m": 289, "ligand's_intrinsic_charge_e": -0.39}, {"ligand": "OtBu", "count": 2, "distances_Å": {"Ti–O": 1.795}, "bond_order": 0.99, "relaxed_force_constant_N_per_m": 324, "ligand's_intrinsic_charge_e": -0.34}], "angles_degrees": {"MeCp–Ti–O": [110, 116, 118], "O–Ti–O": [102, 104, 106]}, "centre's_charge_e": {"intrinsic": 1.42, "Bader": 2.2}, "dipole_moment_D": 1.29, "highest_filled_level_eV": -6.37, "orbital_gap_eV": 5.71, "zero_point_energy_kJ_per_mol": 1285.3, "entropy_at_298_K_J_per_mol_K": 744, "strongest_harmonic_infrared_bands_[cm⁻¹,km/mol]": [[1013, 328], [1051, 328], [1079, 233], [1216, 490], [1248, 232]], "atoms_Å": "Ti 0.000 0.000 0.000; C 1.533 1.818 0.446; C 2.174 1.011 -0.511; C 2.538 1.395 -1.900; C 2.380 -0.254 0.087; C 1.906 -0.207 1.414; C 1.366 1.071 1.636; H 1.207 2.835 0.284; H 3.624 1.446 -2.018; H 2.149 0.665 -2.612; H 2.126 2.371 -2.159; H 2.808 -1.116 -0.403; H 1.905 -1.028 2.113; H 0.881 1.412 2.538; C -2.263 -0.715 -2.478; C -0.791 -1.016 -2.729; C -0.385 -0.520 -4.111; C -0.525 -2.509 -2.599; O 0.015 -0.336 -1.790; H -2.558 -1.051 -1.483; H -2.446 0.358 -2.545; H -2.891 -1.220 -3.215; H -0.541 0.558 -4.183; H -0.971 -1.009 -4.891; H 0.671 -0.727 -4.289; H 0.530 -2.718 -2.786; H -1.124 -3.077 -3.314; H -0.768 -2.845 -1.590; C -1.345 -1.362 2.992; C -1.320 -2.207 1.724; C -0.625 -3.537 1.979; C -2.738 -2.430 1.215; O -0.603 -1.528 0.724; H -0.330 -1.193 3.358; H -1.915 -1.858 3.780; H -1.804 -0.394 2.785; H 0.398 -3.369 2.320; H -0.587 -4.122 1.059; H -1.153 -4.116 2.739; H -2.721 -3.020 0.298; H -3.212 -1.470 1.001; H -3.341 -2.959 1.956; C -3.622 1.809 0.491; C -2.166 2.253 0.421; C -1.770 2.964 1.709; C -1.944 3.160 -0.783; O -1.381 1.103 0.268; H -3.772 1.147 1.346; H -4.289 2.667 0.596; H -3.892 1.265 -0.416; H -1.888 2.292 2.561; H -2.397 3.842 1.873; H -0.730 3.289 1.666; H -0.896 3.454 -0.848; H -2.553 4.063 -0.708; H -2.209 2.637 -1.702"}}, {"species": "Ti(MeCp)(OtBu)2", "name": "bis(tert-butoxo)(methylcyclopentadienyl)titanium", "formula": "C14H25O2Ti", "spin": "doublet", "⟨S²⟩_in_ωB97M-V": 0.752, "starts_relaxed": {"by the learned potential": 40, "by DFT, until clearly higher": 2}, "in_PBE0-D3(BJ)": {"bonds_to_the_centre": [{"ligand": "MeCp", "count": 1, "binds": "by 5 of its 5 possible donor atoms", "distances_Å": {"Ti–C": [2.344, 2.353, 2.362, 2.377, 2.398]}, "sum_of_those_bonds'_orders": 1.06, "ligand's_intrinsic_charge_e": -0.44}, {"ligand": "OtBu", "count": 2, "distances_Å": {"Ti–O": 1.798}, "bond_order": 0.98, "relaxed_force_constant_N_per_m": 368, "ligand's_intrinsic_charge_e": -0.38}], "angles_degrees": {"MeCp–Ti–O": [123, 124], "O–Ti–O": [113]}, "centre's_charge_e": {"intrinsic": 1.21, "Bader": 1.82}, "centre's_intrinsic_spin_population": 1.04, "dipole_moment_D": 0.4, "highest_filled_level_eV": -5.06, "orbital_gap_eV": 4.35, "zero_point_energy_kJ_per_mol": 953.7, "entropy_at_298_K_J_per_mol_K": 634, "strongest_harmonic_infrared_bands_[cm⁻¹,km/mol]": [[1076, 550], [1227, 476], [1250, 168], [3132, 154], [3134, 171]], "atoms_Å": "Ti 0.000 0.000 0.000; C 0.271 1.274 -1.988; C 0.894 0.033 -2.225; C 2.337 -0.195 -2.521; C -0.113 -0.960 -2.155; C -1.348 -0.327 -1.901; C -1.111 1.058 -1.773; H 0.777 2.226 -1.934; H 2.511 -0.218 -3.600; H 2.958 0.599 -2.105; H 2.685 -1.145 -2.112; H 0.043 -2.021 -2.285; H -2.298 -0.821 -1.772; H -1.851 1.818 -1.573; C -3.387 -1.127 1.510; C -2.040 -1.833 1.596; C -2.060 -3.123 0.786; C -1.684 -2.124 3.049; O -1.059 -0.985 1.069; H -3.354 -0.189 2.066; H -3.630 -0.901 0.470; H -4.184 -1.749 1.924; H -2.299 -2.911 -0.258; H -2.803 -3.821 1.175; H -1.080 -3.603 0.823; H -0.706 -2.605 3.105; H -2.423 -2.781 3.511; H -1.641 -1.193 3.616; C 2.738 2.680 0.573; C 2.482 1.429 1.405; C 3.684 0.495 1.344; C 2.176 1.807 2.849; O 1.373 0.753 0.888; H 2.959 2.411 -0.461; H 3.583 3.248 0.968; H 1.855 3.322 0.582; H 3.884 0.204 0.311; H 3.484 -0.409 1.923; H 4.577 0.976 1.748; H 1.302 2.459 2.888; H 1.960 0.910 3.431; H 3.019 2.327 3.307"}}, {"species": "OtBu", "name": "tert-butoxyl radical", "formula": "C4H9O", "smiles": "CC(C)(C)[O]", "spin": "doublet", "⟨S²⟩_in_ωB97M-V": 0.754}], "run_times": ["search over shapes, conformers and spins, with the learned potential OrbMol-v2, 3 runs (14 to 56 atoms): 17 to 598 s each on 4 vCPUs (Intel Xeon).", "PBE0-D3(BJ) relaxations and vibrations, in the DFT code (56 atoms): 925 s on 32 vCPUs (AMD EPYC).", "single points in four functionals, with PBE0's charges and bond orders, in the DFT code (56 atoms): 583 s on 32 vCPUs (Intel Xeon).", "PBE0-D3(BJ) relaxations and vibrations, in the DFT code (42 atoms): 2,482 s on 16 vCPUs (Intel Xeon).", "single points in four functionals, with PBE0's charges and bond orders, in the DFT code (42 atoms): 682 s on 16 vCPUs (AMD EPYC).", "PBE0-D3(BJ) relaxations and vibrations, in the DFT code (14 atoms): 50 s on 4 vCPUs (AMD EPYC).", "single points in four functionals, with PBE0's charges and bond orders, in the DFT code (14 atoms): 85 s on 4 vCPUs (AMD EPYC).", "PBE0-D3(BJ) single points of the two unrelaxed fragments, in the DFT code (42 atoms): 44 s on 16 vCPUs (AMD EPYC)."]}